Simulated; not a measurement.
{"formula": "SrCa2Si6", "space_group": "C2/m", "property": "Bader charges", "method": {"name": "r²SCAN, with Bader's analysis of the density", "program": "our DFT code", "known_error": "In our tests on over 100 crystals, our DFT code's and VASP's mean charges of an element differed by 0.01 e in the median, and by about 0.3 e at most, in perchlorates, where our DFT code's match a calculation with all the electrons."}, "notes": ["A Bader charge is not an oxidation state: in a salt it's usually smaller, and in an alloy it also counts how the atoms share the space.", "Our own script averages the atoms' charges, and gives any maximum of the density on a bond between two like atoms of a non-metal or metalloid to those atoms.", "Electrons between the atoms, as in an electride, count as an atom's unless the density has a maximum there."], "structure": {"cell": {"a": 12.103, "b": 3.92, "c": 8.4, "beta": 92.46}, "sites": [["Sr", "2a", 0, 0, 0], ["Ca", "4i", 0.3295, 0, 0.6673], ["Si", "4i", 0.0855, 0, 0.5769], ["Si", "4i", 0.2539, 0, 0.084], ["Si", "4i", 0.4171, 0, 0.2586]], "relaxed_in": "r²SCAN", "starting_structure": "a calculated one from the Materials Project"}, "values": {"mean_charges_e": {"Sr": 1.32, "Ca": 1.37, "Si": -0.68}, "mean_basin_volumes_Å3": {"Sr": 19.2, "Ca": 14.7, "Si": 25.1}}, "ground_state": {"method": "r²SCAN", "program": "our DFT code", "energy_above_hull_meV_per_atom": 18, "magnetic_order": "none"}, "run_times": {"this_property": ["Our DFT code, r²SCAN single point with Bader charges (9 atoms, 432 k-points): 9 s on 16 vCPUs (AMD EPYC)."]}}